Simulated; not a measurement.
{"title": "HF breaking the Si–O back bond of (*O)₃Si(CH₃), with H₂O as the proton's relay, on amorphous SiO₂ with 4.1 Si–CH₃ per nm², at site 1", "sort": "cleavage of a back bond", "process": "chemical etching, by neutral molecules or atoms in a vacuum, with no ions, light or solvent", "equation": "(*O)₃Si(CH₃) + HF(g) + H₂O(g) → (*O)₂SiF(CH₃) + *OH + H₂O(g)", "notation": "A star marks an atom that is bound to the rest of the solid, a dot a dangling bond, and (g) one molecule or atom in the gas.", "surface": "amorphous SiO₂ with 4.1 Si–CH₃ per nm². The values are those of this slab's site 1 alone, and a glass's other sites can differ widely, even with the same formula.", "molecules": ["HF, hydrogen fluoride", "H₂O, water"], "series": [{"series": "A molecule breaks one of a surface atom's bonds (the etchant: HF; the surface: amorphous SiO₂ with 4.1 Si–CH₃ per nm²; the site: 1; the bond: to *O (a back bond); the atom's end groups: (CH₃); the atom's bonds to the solid: 3)", "what_changes": "the proton's relay", "here": "H₂O"}, {"series": "A molecule breaks one of a surface atom's bonds (the etchant: HF; the proton's relay: H₂O; the atom's end groups: (CH₃); the atom's bonds to the solid: 3; the kind of bond: one to the solid)", "what_changes": "the surface and its site", "here": "amorphous SiO₂ with 4.1 Si–CH₃ per nm²; site 1; (*O)₃Si(CH₃); bond to *O (a back bond)"}], "method": {"slab": "The slab was cut from a glass that the learned potential PET-MAD-S 1.6 quenched from the melt, and that r²SCAN+rVV10 relaxed to zero stress. Its lower part is held, and the cut bonds there are capped with H or OH. That potential chose which silanols to condense, and annealed the top, and r²SCAN+rVV10 then chose among several forms. CH₃ took the place of every silanol's OH, and one Si bears two. For this record DFT relaxed all but the 34 held atoms of the slab's 113 (Si₂₉C₆H₂₄O₅₄), in a periodic cell of 12.05 by 12.04 Å at 91° (1.45 nm²) that is 25 Å high. The cell's sides and the held atoms' places were set beforehand, with our DFT code, another plane-wave PAW code.", "dft": "Plane-wave PAW DFT in VASP 6.6.1, with a cutoff of 500 eV, the Γ point alone, Gaussian smearing of 0.01 eV and a dipole correction. Each gas is one molecule in a box, at the same cutoff. The PAW datasets are VASP's C_GW_new, F_GW_new, H_GW, O_GW_new and Si, whose projectors are applied in real space on slabs. Structures were converged on r²SCAN+rVV10's own forces, to 0.03 eV/Å unless a doubt says otherwise, by our optimiser, in which a learned potential only chooses the next point. Each energy is then a single point from a fresh start, with its total moment held at a whole number. Where a closed shell on a slab had orbitals that polarise easily, or a narrow gap, a start with opposed moments was tried too, and a triplet if that won, if the gap was narrow or, in r²SCAN+rVV10, if one atom had filled and empty levels close together. A molecule with a small gap was tried at other total moments. Other methods began from r²SCAN+rVV10's moments, and on a slab kept an open shell's total. The lowest state is given, and that search can miss a lower one. The values in HSE06-D3(BJ), rev-vdW-DF2 and RPBE are such single points on r²SCAN+rVV10's structures, and not those methods' own minima or saddles. RPBE has no dispersion term, so can put a state that dispersion binds, as it does a large adsorbed molecule, far too high. Short launches in RPBE start each run, seed its spins, and print the charges of r²SCAN+rVV10's orbitals, which they then hold still. Their energies and forces, of which VASP can warn, aren't used. HSE06's exact exchange is on VASP's coarser grid (PRECFOCK = Fast), which by an estimate puts about 1% of such cases off by 0.02 to 0.05 eV, or over 10% of a small value.", "search": "Paths were searched with the potential PET-MAD (PET-MAD-S 1.6, learned from r²SCAN without spin), with D3(BJ) added. From 3 choices of reacting atoms it relaxed 179 poses with the bonds half made, tried to climb from 26 of them to saddles, and drove the bonds from 16 other starts, and found 38 paths, repeats included. 5 of the lowest paths were then tried in DFT. The record gives one that runs downhill from the gas if there is one, and otherwise the lowest, preferring those without side reactions. Each saddle has a negative curvature in DFT, and was followed down on both sides. A lower path, or another reaction altogether, may exist. Any barrier between the gas and the path's start wasn't searched for in DFT. Beside those counts, a second search from 40 new starts, with another learned potential, offered DFT two further paths. The path that is given came from it. The lowest product was also sought by a second search, from new starts. Adsorbed forms were then sought again, by 236 relaxations on PET-MAD, this time also keeping those in which a proton passes to a base. DFT relaxed none of the new forms.", "clusters": "A value “on a cluster” is the slab's in HSE06-D3(BJ), plus the named method's less HSE06-D3(BJ)'s on CH11FO4Si2, which is cut from each structure around the reacting atoms, with H on its 5 cut bonds. A gas is its own cluster. Those runs are PySCF's, all-electron and scalar-relativistic (X2C), with density fitting and no counterpoise correction. The functionals are in x2c-TZVPPall with added diffuse functions, and the VV10 and rVV10 terms are evaluated on densities that were converged without them. CCSD(T) is on restricted Hartree–Fock orbitals in x2c-TZVPPall, with a frozen core, and without the empty natural orbitals that MP2 and HSE06 hardly fill. MP2 adds those orbitals and the step to x2c-QZVPPall with diffuse functions, without extrapolating. Whatever the cluster leaves out, such as most of a molecule's binding by dispersion, stays the hybrid's. As a test of the cut, the change from r²SCAN+rVV10 to HSE06-D3(BJ) in the barrier differs by 0.02 eV between cluster and slab, or 2% of that value. In six steps of deposition, ωB97M-V's values on a cluster lay a mean 0.07 eV (6%) from its values on the whole slab in our DFT code, mostly binding more, and 0.19 eV (25%) for one adsorption.", "zero_point_terms": "They are harmonic, from the vibrations of 14 atoms at and around the reacting bonds, with all the others held. DFT's are from central differences of 0.03 Å, which soften the turning of an X–H, so that a free H₂'s or HF's reads up to about 200i cm⁻¹. "}, "known_errors": ["Where 17 saddles from the same search were set against experiments, mostly for small molecules on silicon and metals, r²SCAN+rVV10's energy from the gas was off by 0.38 eV on average (70% of their mean size), and too low in 16. Against seven measured activation energies of eliminations from silanes, halodisilanes and germanes in the gas, r²SCAN+rVV10 with zero-point terms was off by 0.18 eV on average (8%), and missed our mark on the changes between like reactions (0.28 eV off, or about 100% of their mean size). On those molecules ωB97M-V (7%) and CCSD(T) (5%) met our marks. The highest step of one atom's removal didn't predict the measured activation energies of eight whole etches of Si and SiO₂, and missed our mark. Three of those, all by halogens or their atoms, had a stage for which no path to a stable product was found, and the other five were off by 0.8 eV on average (about 80%). These checks, and any counts of repeated searches, are from calculations in our DFT code, another code. The quickest 26 of 28 steps that were searched afresh in both codes had the same sort of outcome, though in one a search found only a part of the path. Their r²SCAN+rVV10 barriers and other energies differed by a mean 0.018 eV (under 2%), and by at most 0.05 eV but for two reaction energies (0.13 and 0.28 eV), whose searches probably found different products. The other 2 weren't compared.", "In a random 44 steps with a whole barrier, a harder search from another seed moved that by a mean 0.04 eV (3%), and lowered no highest saddle by over 0.05 eV, but in two it found only a barrier 0.3 or 0.5 eV (5 or 48%) higher. Of eight with a partial or stray path, it lowered one by 1.05 eV (75% of those barriers' mean). Of 11 with no barrier, it gave a saddle in one. ", "Energies are electronic ones, extrapolated to no smearing, with no zero-point, thermal or entropy terms and no spin–orbit coupling. They hold for this slab and coverage, and the slab's size wasn't varied for this case.", "A lower adsorbed form may still lie nearby. "], "doubts": ["This is one patch of 1.5 nm² of one glass, whose sites differ from each other and from other patches'. It has strained small rings, and hollows about 5 Å deep. Its CH₃ are crowded, so taking one off can also release strain."], "reacting_bonds": {"mechanism_searched": "The reacting Si atom gains F, and the O atom from which it parts gains H. The proton goes by way of H₂O, which takes it and gives up one of its own.", "site_and_mechanism": "by a relay", "bonds_to_form": ["Si79–F114", "O116–H115", "O70–H117"], "bonds_to_break": ["F114–H115", "O116–H117", "Si79–O70"]}, "outcome": "One saddle was found on the path. The step's largest rise is from the adsorbed complex to the products apart.", "values": [{"quantity": "barrier", "definition": "The energy of the saddle less that of the adsorbed complex. The path itself starts 0.04 eV above the latter, and no barrier between those two was calculated.", "eV": {"r²SCAN+rVV10": 0.84, "CCSD(T) on a cluster": 1.13, "HSE06-D3(BJ)": 1.04, "rev-vdW-DF2": 0.88, "RPBE": 1.27, "ωB97M-V on a cluster": 1.01}, "agreement": "The slab's 3 methods with dispersion span 0.20 eV, or 24% of r²SCAN+rVV10's value.", "zero_point_term_to_add_eV": {"r²SCAN+rVV10": -0.04}}, {"quantity": "saddle's energy from the gas", "definition": "The energy of the saddle less that of the reactants apart. It's negative where the saddle lies below the gas's level.", "eV": {"r²SCAN+rVV10": -0.25, "CCSD(T) on a cluster": 0.16, "HSE06-D3(BJ)": 0.0, "rev-vdW-DF2": -0.17, "RPBE": 0.75, "ωB97M-V on a cluster": 0.01}, "agreement": "The slab's 3 methods with dispersion span 0.25 eV, or 100% of r²SCAN+rVV10's value. RPBE, without dispersion, has the opposite sign to r²SCAN+rVV10. CCSD(T) on a cluster has the opposite sign to r²SCAN+rVV10.", "zero_point_term_to_add_eV": {"r²SCAN+rVV10": 0.13}}, {"quantity": "reverse barrier", "definition": "The energy of the saddle less that of the path's end.", "eV": {"r²SCAN+rVV10": 0.54, "CCSD(T) on a cluster": 0.69, "HSE06-D3(BJ)": 0.58, "rev-vdW-DF2": 0.49, "RPBE": 0.86, "ωB97M-V on a cluster": 0.61}, "agreement": "The slab's 3 methods with dispersion span 0.09 eV, or 17% of r²SCAN+rVV10's value.", "zero_point_term_to_add_eV": {"r²SCAN+rVV10": -0.06}}, {"quantity": "largest rise", "definition": "Each method's own largest rise from one state to a later one, between the reactants and the products, among the states that it calculated. In r²SCAN+rVV10 it's from the adsorbed complex to the products apart. In r²SCAN+rVV10 its surface after the step lies 1.94 eV above the lowest product found, so a better way to the gas may need up to that much less.", "eV": {"r²SCAN+rVV10": 0.88, "CCSD(T) on a cluster": 1.13, "HSE06-D3(BJ)": 1.04, "rev-vdW-DF2": 0.9, "RPBE": 1.27, "ωB97M-V on a cluster": 1.01}, "agreement": "The slab's 3 methods with dispersion span 0.16 eV, or 18% of r²SCAN+rVV10's value.", "zero_point_term_to_add_eV": {"r²SCAN+rVV10": -0.09}}, {"quantity": "adsorption energy", "definition": "The energy of the adsorbed complex less that of the reactants apart. It's negative where the gas binds, before it reacts. Only places near the reacting sites were searched.", "eV": {"r²SCAN+rVV10": -1.09, "CCSD(T) on a cluster": -0.97, "HSE06-D3(BJ)": -1.04, "rev-vdW-DF2": -1.05, "RPBE": -0.52, "ωB97M-V on a cluster": -1.0}, "agreement": "The slab's 3 methods with dispersion agree on the sign, and span 0.05 eV, or 5% of r²SCAN+rVV10's value. RPBE, without dispersion, has the same sign as r²SCAN+rVV10.", "zero_point_term_to_add_eV": {"r²SCAN+rVV10": 0.17}}, {"quantity": "reaction energy", "definition": "The energy of the products apart less that of the reactants apart. It's negative where the step releases energy. The surface after was relaxed from this path's end, and may not be in its lowest form.", "eV": {"r²SCAN+rVV10": -0.21, "CCSD(T) on a cluster": -0.07, "HSE06-D3(BJ)": -0.07, "rev-vdW-DF2": -0.15, "RPBE": -0.03, "ωB97M-V on a cluster": -0.11}, "agreement": "The slab's 3 methods with dispersion agree on the sign, and span 0.14 eV, or 67% of r²SCAN+rVV10's value.", "zero_point_term_to_add_eV": {"r²SCAN+rVV10": 0.08}}, {"quantity": "reaction energy to the lowest product found", "definition": "The same equation's energy, to the lowest product of a separate search over sites and conformers, which a learned potential proposed and DFT relaxed. No path to that product was calculated. This case's series take this value. Its route or site: by a relay. In it O68 is bonded to H117 and Si62; Si79 is bonded to F114, O80, O70 and C90; F114 is bonded to Si79; H117 is bonded to O68.", "eV": {"r²SCAN+rVV10": -2.15, "HSE06-D3(BJ)": -2.07, "rev-vdW-DF2": -2.04, "RPBE": -2.0}, "agreement": "The slab's 3 methods with dispersion agree on the sign, and span 0.11 eV, or 5% of r²SCAN+rVV10's value. RPBE, without dispersion, has the same sign as r²SCAN+rVV10."}, {"quantity": "reaction energy before anything leaves", "definition": "The energy of the path's end less that of the reactants apart.", "eV": {"r²SCAN+rVV10": -0.79, "CCSD(T) on a cluster": -0.54, "HSE06-D3(BJ)": -0.58, "rev-vdW-DF2": -0.66, "RPBE": -0.11, "ωB97M-V on a cluster": -0.6}, "agreement": "The slab's 3 methods with dispersion agree on the sign, and span 0.21 eV, or 27% of r²SCAN+rVV10's value. RPBE, without dispersion, has the same sign as r²SCAN+rVV10.", "zero_point_term_to_add_eV": {"r²SCAN+rVV10": 0.19}}, {"quantity": "desorption energy of what leaves", "definition": "The energy of the products apart less that of the path's end. It includes the surface's relaxation afterwards, and no barrier to it was searched for. In r²SCAN+rVV10 its surface after the step lies 1.94 eV above the lowest product found, so a better way to the gas may need up to that much less.", "eV": {"r²SCAN+rVV10": 0.58, "CCSD(T) on a cluster": 0.47, "HSE06-D3(BJ)": 0.51, "rev-vdW-DF2": 0.52, "RPBE": 0.08, "ωB97M-V on a cluster": 0.49}, "agreement": "The slab's 3 methods with dispersion agree on the sign, and span 0.07 eV, or 12% of r²SCAN+rVV10's value. RPBE, without dispersion, has the same sign as r²SCAN+rVV10.", "zero_point_term_to_add_eV": {"r²SCAN+rVV10": -0.11}}], "rate_constants": {"about": "log₁₀ of rates in s⁻¹ over one saddle at one site, by harmonic transition-state theory. Each takes its method's energies, and r²SCAN+rVV10's quantum vibrations of the atoms that the zero-point terms cover, with those under 50 cm⁻¹ raised to that. The spread is that of the methods with dispersion. It isn't the whole error, since tunnelling, other paths, anharmonic motion and the other atoms' entropy are left out. None is given where a barrier is too low for the theory, or from a molecule that the method binds by under 3kT. They haven't been checked against measurements, and aren't rates of growth or etching.", "tables": [{"of": "From the adsorbed complex over the saddle. The molecule can desorb instead, so this doesn't rank gases by how readily they react.", "rates": [{"celsius": 25, "log10_per_second": {"r²SCAN+rVV10": -2.2, "CCSD(T) on a cluster": -7.1, "HSE06-D3(BJ)": -5.7, "rev-vdW-DF2": -2.9, "RPBE": -9.6, "ωB97M-V on a cluster": -5.2}, "spread_in_decades": 4.9}, {"celsius": 250, "log10_per_second": {"r²SCAN+rVV10": 3.3, "CCSD(T) on a cluster": 0.5, "HSE06-D3(BJ)": 1.3, "rev-vdW-DF2": 2.9, "RPBE": -0.9, "ωB97M-V on a cluster": 1.6}, "spread_in_decades": 2.8}, {"celsius": 600, "log10_per_second": {"r²SCAN+rVV10": 6.1, "CCSD(T) on a cluster": 4.5, "HSE06-D3(BJ)": 5.0, "rev-vdW-DF2": 5.9, "RPBE": 3.6, "ωB97M-V on a cluster": 5.1}, "spread_in_decades": 1.6}]}, {"of": "Backwards from the path's end over the saddle. The molecule can desorb instead, so this doesn't rank gases by how readily they react.", "rates": [{"celsius": 25, "log10_per_second": {"r²SCAN+rVV10": 3.7, "CCSD(T) on a cluster": 1.1, "HSE06-D3(BJ)": 3.0, "rev-vdW-DF2": 4.5, "RPBE": null, "ωB97M-V on a cluster": 2.5}, "spread_in_decades": 3.4}, {"celsius": 250, "log10_per_second": {"r²SCAN+rVV10": 7.0, "CCSD(T) on a cluster": 5.5, "HSE06-D3(BJ)": 6.6, "rev-vdW-DF2": 7.5, "RPBE": null, "ωB97M-V on a cluster": 6.3}, "spread_in_decades": 2.0}, {"celsius": 600, "log10_per_second": {"r²SCAN+rVV10": 8.7, "CCSD(T) on a cluster": 7.8, "HSE06-D3(BJ)": 8.4, "rev-vdW-DF2": 8.9, "RPBE": null, "ωB97M-V on a cluster": 8.3}, "spread_in_decades": 1.1}]}]}, "notes": ["Where two minima follow each other on the path, the saddle between them wasn't located. They can differ in conformation or in bonding.", "Si79–O70 parted between intermediate 1 and the path's end, along a rough scan that rose by 0.01 eV at most and stayed below the highest saddle."], "states": {"about": "All of these are r²SCAN+rVV10's, unless a key names another method. An atom's number is its place in the cell, and a bonded neighbour is any atom within about 1.3 times the sum of the covalent radii, which at a saddle can be a mere contact. Energies count from the surface before the step, with any arriving gas far away. An imaginary wavenumber is from DFT's curvature along a direction that the optimiser's model gave, so its size is roughly a lower limit. Stiff vibrations are the harmonic ones above 1300 cm⁻¹, of the atoms around the reacting bonds alone. A slab's gap and edges are those of the whole thin slab at its k-points, surface states and underside included, so they aren't the material's own. Where a molecule has no bound empty level, its LUMO is a state of its box. The dipole is the whole cell's, and is positive where its positive end is on top. Bader's charges are from VASP's smooth valence density, in basins that critic2 found, and in tests lay up to 0.23 e from those of our DFT code (about 6% of Si's, and 10% of H's). ", "in_order": [{"state": "the surface before the step", "is": "a minimum", "lengths_Å": {"Si79–O70": 1.62}, "stiff_vibrations_per_cm": [1447, 1453, 3032, 3105, 3135], "bonded_neighbours_Å": {"O70": "Si79 1.62, Si72 1.65", "Si79": "O70 1.62, O80 1.64, O68 1.67, C90 1.85"}, "bader_charges_e": {"O70": -1.63, "Si79": 3.11}, "gap_eV": {"r²SCAN+rVV10": 6.14, "HSE06-D3(BJ)": 6.96}, "band_edges_from_the_vacuum_eV": {"r²SCAN+rVV10": {"highest_filled": -7.25, "lowest_empty": -1.11}, "HSE06-D3(BJ)": {"highest_filled": -7.94, "lowest_empty": -0.98}}, "dipole_e_Å": 0.11, "angles_deg": {"Si79–O70–Si72": 124}}, {"state": "the first arriving gas", "is": "a molecule of HF", "lengths_Å": {"F114–H115": 0.92}, "stiff_vibrations_per_cm": [4055], "bonded_neighbours_Å": {"F114": "H115 0.92", "H115": "F114 0.92"}, "bader_charges_e": {"F114": -0.77, "H115": 0.77}, "homo_lumo_gap_eV": {"r²SCAN+rVV10": 9.72, "HSE06-D3(BJ)": 10.73}}, {"state": "the second arriving gas", "is": "a molecule of H₂O", "lengths_Å": {"O116–H117": 0.96}, "stiff_vibrations_per_cm": [1629, 3778, 3882], "bonded_neighbours_Å": {"O116": "H117 0.96, H118 0.96", "H117": "O116 0.96"}, "bader_charges_e": {"O116": -1.25, "H117": 0.62}, "homo_lumo_gap_eV": {"r²SCAN+rVV10": 7.19, "HSE06-D3(BJ)": 7.95}}, {"state": "the adsorbed complex", "is": "a minimum off the path, the lowest that was found with the gas whole, which may lie at another site", "energy_eV": -1.09, "lengths_Å": {"O116–H115": 1.55, "F114–H115": 0.97, "O116–H117": 0.97, "H118–O77": 1.99, "H117–O53": 2.1}, "bonded_neighbours_Å": {"O53": "Si52 1.65, Si41 1.65", "O77": "Si69 1.62, Si74 1.63", "F114": "H115 0.97", "H115": "F114 0.97", "O116": "H117 0.97, H118 0.97", "H117": "O116 0.97", "H118": "O116 0.97"}, "bader_charges_e": {"O53": -1.63, "O77": -1.63, "F114": -0.83, "H115": 0.77, "O116": -1.29, "H117": 0.65, "H118": 0.66, "sum over the atoms from the gas": -0.03}, "gap_eV": {"r²SCAN+rVV10": 5.92, "HSE06-D3(BJ)": 6.81}, "dipole_e_Å": -0.17}, {"state": "the path's start", "is": "a minimum", "energy_eV": -1.05, "lengths_Å": {"Si79–F114": 3.52, "O116–H115": 1.59, "O70–H117": 2.73, "F114–H115": 0.96, "O116–H117": 0.97, "Si79–O70": 1.62}}, {"state": "the saddle", "is": "a saddle", "energy_eV": -0.25, "lengths_Å": {"Si79–F114": 1.85, "O116–H115": 1.05, "O70–H117": 1.34, "F114–H115": 1.41, "O116–H117": 1.12, "Si79–O70": 1.74}, "angles_deg": {"H115–F114–Si79": 104, "O70–Si79–F114": 84, "F114–H115–O116": 150, "H117–O116–H115": 90, "O116–H117–O70": 158, "Si79–O70–H117": 104}, "imaginary_wavenumber_per_cm": 392, "bonded_neighbours_Å": {"O70": "Si72 1.67, Si79 1.74", "Si79": "O80 1.67, O70 1.74, O68 1.77, F114 1.85, C90 1.87", "F114": "Si79 1.85", "H115": "O116 1.05", "O116": "H118 0.97, H115 1.05, H117 1.12", "H117": "O116 1.12"}, "bader_charges_e": {"O70": -1.57, "Si79": 3.12, "F114": -0.84, "H115": 0.7, "O116": -1.29, "H117": 0.67}, "gap_eV": {"r²SCAN+rVV10": 5.97, "HSE06-D3(BJ)": 6.86}, "dipole_e_Å": 0.08}, {"state": "intermediate 1", "is": "a minimum", "energy_eV": -0.54, "lengths_Å": {"Si79–F114": 1.65, "O116–H115": 0.97, "O70–H117": 1.01, "F114–H115": 2.8, "O116–H117": 1.62, "Si79–O70": 2.01}}, {"state": "the path's end", "is": "a minimum", "energy_eV": -0.79, "lengths_Å": {"Si79–F114": 1.58, "O116–H115": 0.97, "O70–H117": 0.98, "F114–H115": 2.8, "O116–H117": 1.83, "Si79–O70": 3.32}, "bonded_neighbours_Å": {"O70": "H117 0.98, Si72 1.63", "Si79": "F114 1.58, O80 1.65, O68 1.67, C90 1.84", "F114": "Si79 1.58", "H115": "O116 0.97", "O116": "H118 0.97, H115 0.97", "H117": "O70 0.98"}, "bader_charges_e": {"O70": -1.5, "Si79": 3.12, "F114": -0.85, "H115": 0.64, "O116": -1.27, "H117": 0.68}, "gap_eV": {"r²SCAN+rVV10": 5.48, "HSE06-D3(BJ)": 6.35}, "dipole_e_Å": -0.02}, {"state": "the surface after the step", "is": "a minimum", "lengths_Å": {"Si79–F114": 1.59, "O70–H117": 0.96, "Si79–O70": 3.31}, "stiff_vibrations_per_cm": [1437, 1445, 3030, 3111, 3122, 3853], "bonded_neighbours_Å": {"O70": "H117 0.96, Si72 1.65", "Si79": "F114 1.59, O80 1.64, O68 1.67, C90 1.84", "F114": "Si79 1.59", "H117": "O70 0.96"}, "bader_charges_e": {"O70": -1.46, "Si79": 3.12, "F114": -0.85, "H117": 0.65}, "gap_eV": {"r²SCAN+rVV10": 5.73, "HSE06-D3(BJ)": 6.55}, "band_edges_from_the_vacuum_eV": {"r²SCAN+rVV10": {"highest_filled": -6.86, "lowest_empty": -1.13}, "HSE06-D3(BJ)": {"highest_filled": -7.56, "lowest_empty": -1.01}}, "dipole_e_Å": 0.15}, {"state": "the leaving gas", "is": "a molecule of H₂O", "lengths_Å": {"O116–H115": 0.96}, "stiff_vibrations_per_cm": [1636, 3780, 3883], "bonded_neighbours_Å": {"H115": "O116 0.96", "O116": "H115 0.96, H118 0.96"}, "bader_charges_e": {"H115": 0.61, "O116": -1.23}, "homo_lumo_gap_eV": {"r²SCAN+rVV10": 7.2, "HSE06-D3(BJ)": 7.96}}]}, "structures": {"about": "Positions in Å of the reacting groups and the atoms that hold them, with the vacuum along +z. The minima and saddles are r²SCAN+rVV10's. The slab is periodic in its plane, so two bonded atoms may be printed a cell apart.", "the path's start": "O68 11.73 6.20 13.42; O70 9.73 6.99 14.92; Si72 8.55 5.86 14.63; Si79 11.31 6.63 14.97; O80 12.09 8.05 15.37; C90 11.94 5.42 16.22; F114 9.53 7.11 17.98; H115 9.69 7.98 17.60; O116 10.03 9.35 16.86; H117 9.37 9.40 16.16; H118 10.84 9.10 16.38", "the saddle": "O68 11.78 6.24 13.55; O70 9.84 6.98 14.88; Si72 8.64 5.84 14.57; Si79 11.47 6.52 15.28; O80 12.28 7.96 15.49; C90 12.38 5.00 15.88; F114 10.89 6.73 17.02; H115 10.28 7.99 17.02; O116 9.68 8.72 16.55; H117 9.58 8.04 15.67; H118 10.29 9.42 16.25", "the path's end": "O68 12.02 6.00 13.84; O70 9.25 7.40 14.60; Si72 8.42 5.99 14.55; Si79 12.23 6.23 15.48; O80 12.62 7.81 15.71; C90 13.45 5.03 16.15; F114 10.92 6.07 16.37; H115 11.06 8.87 16.41; O116 10.18 9.27 16.38; H117 9.40 7.93 15.40; H118 10.23 9.88 15.63"}, "run_times": ["search for the lowest product with the learned potential PET-MAD and D3(BJ), 2 runs (115 to 118 atoms): 458 to 788 s each on 16 vCPUs (AMD EPYC, Intel Xeon).", "search for the step's paths with the learned potential PET-MAD and D3(BJ) (118 atoms): 3,857 s on 16 vCPUs (Intel Xeon).", "starts for a second search with the learned potential PET-MAD and D3(BJ) (118 atoms): 476 s on 8 vCPUs (AMD EPYC).", "searches for saddles and their ends with a learned potential, and not DFT (118 atoms): 284 s on one shared H100.", "single points on a second search's paths with the learned potential PET-MAD and D3(BJ) (118 atoms): 204 s on 4 vCPUs (AMD EPYC).", "first guesses at the step's saddles with the learned potential PET-MAD and D3(BJ) (115 atoms): 441 s on 16 vCPUs (AMD EPYC).", "relaxations with a learned potential, and not DFT (115 atoms): 100 s on one shared H100.", "checks of the proposed structures with the learned potential PET-MAD and D3(BJ) (115 atoms): 37 s on 8 vCPUs (AMD EPYC).", "search for adsorbed complexes with the learned potential PET-MAD and D3(BJ), 2 runs (118 atoms): 459 to 635 s each on 16 vCPUs (Intel Xeon).", "single points of a molecule or a capped cluster in HSE06-D3(BJ), ωB97M-V, r²SCAN+rVV10, in a triple-zeta basis, in PySCF, 8 runs (2 to 19 atoms): 10 to 196 s each on 8 vCPUs (AMD EPYC).", "CCSD(T) of a molecule or a capped cluster in a triple-zeta basis, with MP2 in a quadruple-zeta one, in PySCF, 4 runs (2 to 14 atoms): 6 to 282 s each on 8 vCPUs (AMD EPYC).", "CCSD(T) of a molecule or a capped cluster in a triple-zeta basis, with MP2 in a quadruple-zeta one, in PySCF, 4 runs (16 to 19 atoms): 398 to 643 s each on 16 vCPUs (AMD EPYC)."]}